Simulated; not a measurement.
{"formula": "Pd5InSe", "space_group": "P4/mmm", "property": "plasma frequency and Fermi velocity", "method": {"name": "r²SCAN", "program": "The DFT code and BoltzTraP2 26.3.1", "known_error": "In our tests on 28 metals, its plasma frequencies missed the measured ones by 13% in the median and were mostly too high, most of all in the magnets Fe and FeSn, at 1.7 and 2.6 times the measured."}, "notes": ["BoltzTraP2 interpolated the bands from 1071 irreducible k-points. The sums over the Fermi surface are at 300 K, without spin–orbit coupling. The plasma frequency is Drude's, unscreened. All electrons are taken to have one mean free path λ, which isn't calculated. Correlations that make electrons heavier are left out."], "structure": {"cell": {"a": 4.048, "c": 7.065}, "sites": [["Pd", "1a", 0, 0, 0], ["Pd", "4i", 0, 0.5, 0.2788], ["In", "1c", 0.5, 0.5, 0], ["Se", "1b", 0, 0, 0.5]], "relaxed_in": "r²SCAN", "starting_structure": "a calculated one from the Materials Project"}, "values": {"plasma_frequency_eV": 3.37, "rms_fermi_velocity_1e5_m_per_s": 3.84, "resistivity_times_mean_free_path_1e-16_ohm_m2": 19.1, "lowest_plasma_frequency_eV": 3.26, "highest_plasma_frequency_eV": 3.58, "resistivity_times_mean_free_path_along_best_axis_1e-16_ohm_m2": 18.7, "resistivity_times_mean_free_path_along_worst_axis_1e-16_ohm_m2": 19.3}, "ground_state": {"method": "r²SCAN", "program": "dft", "energy_above_hull_meV_per_atom": 1, "magnetic_order": "none"}, "notes_on_the_results": {"notes": ["The plasma frequency is 3.26 eV in the ab plane and 3.58 along c, with a root mean square of 3.37.", "The resistivity times λ is 19.3 × 10⁻¹⁶ Ω m² in the ab plane and 18.7 along c, with a harmonic mean of 19.1."]}, "run_times": {"this_property": ["r²SCAN single point with band energies, 2 runs (7 atoms, 384 k-points): 22 s (bands at 75 k-points) and 31 s (bands at 175 k-points) on 4 vCPUs (Intel Xeon).", "r²SCAN single point with band energies, 5 runs (7 atoms, 384 k-points): from 7 s (bands at 320 k-points) to 27 s (bands at 1,071 k-points) on 16 vCPUs, summing to 63 s.", "BoltzTraP2, band interpolation and Boltzmann transport, 4 runs (7 atoms, 5 bands): from 6 s (75 irreducible k-points) to 14 s (1,071 irreducible k-points) on 4 vCPUs (AMD EPYC), summing to 36 s.", "Together these used 23 vCPU-minutes."]}}